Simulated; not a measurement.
{"formula": "TiTa5Sn2", "space_group": "P-4m2", "property": "Bader charges", "method": {"name": "r²SCAN, with Bader's analysis of the density", "program": "our DFT code", "known_error": "In our tests on over 100 crystals, our DFT code's and VASP's mean charges of an element differed by 0.01 e in the median, and by about 0.3 e at most, in perchlorates, where our DFT code's match a calculation with all the electrons."}, "notes": ["Sites are numbered by element in the order of the structure's list, and are given only where an element's atoms differ by 0.05 e or more.", "A Bader charge is not an oxidation state: in a salt it's usually smaller, and in an alloy it also counts how the atoms share the space.", "Our own script averages the atoms' charges, and gives any maximum of the density on a bond between two like atoms of a non-metal or metalloid to those atoms.", "Electrons between the atoms, as in an electride, count as an atom's unless the density has a maximum there.", "The values leave out spin–orbit coupling."], "caution": "The crystal's structure or ground state is in some doubt; see the notes after the results.", "values": {"mean_charges_e": {"Ti": 1.09, "Ta": 0.18, "Sn": -1.0}, "charges_of_unlike_sites_e": {"Ta1": 0.03, "Ta2": 0.22}, "mean_basin_volumes_Å3": {"Ti": 11.4, "Ta": 18.4, "Sn": 22.2}}, "structure": {"cell": {"a": 5.29, "c": 5.272}, "sites": [["Ti", "1a", 0, 0, 0], ["Ta", "1d", 0, 0, 0.5], ["Ta", "4k", 0.25, 0.5, 0.2591], ["Sn", "2g", 0, 0.5, 0.7588]], "relaxed_in": "r²SCAN", "starting_structure": "a calculated one from the Open Quantum Materials Database"}, "ground_state": {"method": "r²SCAN", "program": "our DFT code", "energy_above_hull_meV_per_atom": 52, "magnetic_order": "antiferromagnetic"}, "notes_on_the_results": {"notes": ["The remaining notes are on the crystal's structure and ground state.", "DFT often gives a metal weak moments that the real one lacks, so this one's may not be real."]}, "run_times": {"this_property": ["Our DFT code, r²SCAN single point with Bader charges (16 atoms, 300 k-points, spin-polarised): 64 s on 16 vCPUs (AMD EPYC)."]}}